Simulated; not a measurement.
{"formula": "TiSnO4", "space_group": "Cm", "property": "point defect", "of": {"defect": "Fe on Sn's site", "site": ["Sn", "2a", 0.6811, 0, 0.6532]}, "method": {"name": "HSE06 supercell at one k-point, with the atoms held where r²SCAN left them after a search in PBEsol, and corrected for its size", "program": "VASP 6.6.1, with our DFT code for the band gap and the permittivities, and pydefect 0.10.1 for the correction", "known_error": "Twelve levels of V to Ni in five semiconductors, none an oxide or halide, lay 0.2 eV too near the valence band on average and up to 0.75."}, "notes": ["Only the nearest neighbours are listed, so longer bonds may be left out.", "The remaining notes are on the crystal's structure and ground state.", "The gap in r²SCAN is typically 20 to 30% too narrow, by our tests."], "caution": "Some of these results are doubtful; see the notes after them.", "structure": {"cell": {"a": 9.078, "b": 6.603, "c": 7.346, "beta": 112.33}, "sites": [["Ti", "2a", 0, 0, 0], ["Ti", "2a", 0.02, 0, 0.5073], ["Ti", "2a", 0.3414, 0, 0.8175], ["Sn", "2a", 0.343, 0, 0.317], ["Sn", "2a", 0.6761, 0, 0.1499], ["Sn", "2a", 0.6811, 0, 0.6532], ["O", "2a", 0.1153, 0, 0.7772], ["O", "2a", 0.2446, 0, 0.5303], ["O", "2a", 0.4383, 0, 0.1052], ["O", "2a", 0.5667, 0, 0.8463], ["O", "2a", 0.7909, 0, 0.4534], ["O", "2a", 0.9136, 0, 0.1893], ["O", "4b", 0.0144, 0.297, 0.4802], ["O", "4b", 0.1692, 0.1922, 0.1442], ["O", "4b", 0.351, 0.3019, 0.829]], "relaxed_in": "r²SCAN", "starting_structure": "a calculated one from the Materials Project"}, "values": {"host_band_gap_eV": 3.67, "stable_charges": [2, 1, 0, -1, -2], "transition_levels": [{"charges": "+2/+1", "above_valence_band_eV": 0.08, "below_conduction_band_eV": 3.59}, {"charges": "+1/0", "above_valence_band_eV": 0.45, "below_conduction_band_eV": 3.22}, {"charges": "0/-1", "above_valence_band_eV": 0.66, "below_conduction_band_eV": 3.01}, {"charges": "-1/-2", "above_valence_band_eV": 3.01, "below_conduction_band_eV": 0.66}]}, "ground_state": {"method": "r²SCAN", "program": "our DFT code", "energy_above_hull_meV_per_atom": 34, "magnetic_order": "none"}, "notes_on_the_results": {"notes": ["Charges from +2 to −4 were calculated, in a supercell of 90 atoms whose images lie 9.9 Å apart. There, at one mean-value k-point, away from Γ, VASP relaxed 36 defect structures with PBEsol, and then, with r²SCAN, the best at each charge that the defect held. A relaxation stops, often at its first step in the second functional, once it is predicted to gain under 4 meV more in the first or 8 meV in the second, and that gain is counted. One that runs out of steps may have up to 50 meV left. The size correction (after Kumagai and Oba) uses a static permittivity of 19 to 59 by axis. Of three sites it is on the one that is lowest at a charge of −2, by 0.02 and 0.02 eV in PBEsol. Its other charges were started only there, and on another site its levels may differ.", "VASP then ran HSE06 on five of the defect's structures and on the perfect cell, with the atoms held. Those are the states that were stable in r²SCAN or might become so, with any other spin that lay lowest in PBEsol but that neither of the two could hold, and the hybrid hasn't tested any other charge. The valence-band top is the perfect cell's highest level, moved by r²SCAN's step from its k-point to the true top, and the gap of 3.7 eV is HSE06's by our DFT code. These values leave out spin–orbit coupling, which hardly changes the ground state's gap.", "As the Fermi level rises through the gap, the defect's charge goes from +2 to +1, then 0, then −1, then −2. (+2/+1) lies 0.08 eV above the valence-band top and 3.59 eV below the conduction-band bottom. (+1/0) lies 0.45 eV above the valence-band top and 3.22 eV below the conduction-band bottom. (0/−1) lies 0.66 eV above the valence-band top and 3.01 eV below the conduction-band bottom. (−1/−2) lies 3.01 eV above the valence-band top and 0.66 eV below the conduction-band bottom.", "Counting from the valence-band top, the study from r²SCAN's energies, in the same gap, has (+2/+1) at 0.62 eV; (+1/0) at 1.20 eV; (0/−1) at 1.32 eV; (−1/−2) at 3.01 eV. Not all of that study's levels are settled.", "At a charge of −2, with four unpaired electrons and 91% of the atoms' spin on one Fe, it has 6 O at 2.04 to 2.09 Å, where Sn had 6 O at 2.06 Å. At a charge of −1, with five unpaired electrons and 87% of the atoms' spin on one Fe, it has 6 O at 2.03 Å, where Sn had 6 O at 2.06 Å. At a charge of 0, with four unpaired electrons and 91% of the atoms' spin on one Fe, it has 6 O at 1.87 to 2.09 Å, where Sn had 6 O at 2.06 Å. At a charge of +1, with three unpaired electrons and 93% of the atoms' spin on one Fe, it has 6 O at 1.84 to 2.01 Å, where Sn had 6 O at 2.06 Å. At a charge of +2, with four unpaired electrons and 66% of the atoms' spin on one Fe, it has 6 O at 1.83 to 1.97 Å, where Sn had 6 O at 2.06 Å.", "At a charge of +2, HSE06 leaves a force of 1.7 eV/Å, net of any in the perfect cell, on an atom, so that state might gain up to some tenths of an eV by relaxing.", "Where Fe has a partly filled d or f shell, its levels are less sure, since its structures and spins come from semilocal functionals, and a hybrid too can misplace such a shell. That near the valence-band top, and at so high a charge, (+2/+1) may not lie in the gap at all, given the error of the correction for the cell's size.", "The charge 0 is stable by only 0.11 eV, which is within this method's error, so it may not be stable at all. In such a compound of Ti, HSE06's gap may be too wide as well as too narrow, and the levels' depths err with it.", "The remaining notes are on the crystal's structure and ground state.", "Another structure of this formula, one from the Materials Project in space group Cmmm, lies 9 meV per atom below the crystal."]}, "run_times": {"this_property": ["Our DFT code, r²SCAN single point (18 atoms, 48 k-points): 13 s on 4 vCPUs (AMD EPYC).", "Our DFT code, HSE06 single point (18 atoms, 48 k-points): 56 s on 16 vCPUs (AMD EPYC).", "Our DFT code, r²SCAN single point with band energies (18 atoms, 100 k-points, bands at 4 k-points): 22 s on 4 vCPUs (AMD EPYC).", "Our DFT code, r²SCAN DFPT Γ-point phonons, permittivity and Born charges with their ground state (18 atoms, 75 k-points, further k-points of its own for the field's response): 65 s on 16 vCPUs (AMD EPYC).", "pydefect, finite-size charge corrections, 39 runs: 2 to 3 s each on 4 vCPUs, summing to 94 s.", "Its runs, timed or not, include those on the perfect crystal, and the semilocal search for the defect's structures."]}}